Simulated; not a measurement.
{"series": "Permittivity and gap: rutile TiO₂ with 1 Al for Ti and 1 F for O in 8 formula units, in the lowest arrangement found, as a (101) film clamped to the lattice of an electrode", "what_changes": "the electrode", "about": "These values are gathered from the members' own records, and the series may have further members that aren't given here. A pair of members is compared in the methods that have both. The methods disagree on it if two put it in opposite orders, each by more than any stated margin, and it's otherwise too close to tell if one is within that margin. Signs are counted likewise. A percentage is null where the mean size is within the margin. Agreement between methods doesn't show that they're right.", "quantities": [{"quantity": "1000 over the static permittivity normal to the film", "methods_and_checks": ["DFT in VASP at 0 K, in small ordered cells, from structures that the learned potential PET-MAD proposed. Each functional has its own relaxations. A ferroelectric cell's permittivity is that of one frozen domain. So a dopant or strain that makes it more polar can lower it here, and yet raise it at room temperature, by bringing the Curie point nearer. No such permittivity has a check against measurements. Of the checks against measurements that bear on such cells, r²SCAN+rVV10 passed 1 and missed 4, as the members' records say. It missed the check of changes with doping and alloying. A doped cell is one arrangement in one shape of cell, either of which can decide the sign of a change. Undoped rutile TiO₂ is much too soft here. Its permittivity in r²SCAN+rVV10 is about 270 along a and 440 along c, against a measured 90 and 167 at room temperature, and 115 and 251 at 4 K (Samara and Peercy). So it probably turns polar too readily with strain or dopants. In PBEsol even the stress-free crystal distorts, by its vibration at (½, ½, ¼), which the real one doesn't."], "members": [{"member": "IrO₂", "note": "By formal charges, its ions' shifts give a polarisation in µC/cm² of 9 in r²SCAN+rVV10, 9.9 in PBEsol and 8.7 in the LDA. Its own record lists a doubt.", "r²SCAN+rVV10": 10.3, "PBEsol": 8.0, "LDA": 10.3}, {"member": "MoO₂", "note": "By formal charges, its ions' shifts give a polarisation in µC/cm² of 8.7 in r²SCAN+rVV10, 17.7 in PBEsol and 14.4 in the LDA. Its own record lists a doubt.", "r²SCAN+rVV10": 8.8, "PBEsol": 10.6, "LDA": 7.2}, {"member": "RuO₂", "note": "By formal charges, its ions' shifts give a polarisation in µC/cm² of 9 in r²SCAN+rVV10, 9.8 in PBEsol and 8.5 in the LDA. Its own record lists a doubt.", "r²SCAN+rVV10": 10.5, "PBEsol": 8.3, "LDA": 10.6}, {"member": "SnO₂", "note": "By formal charges, its ions' shifts give a polarisation in µC/cm² of 22.6 in r²SCAN+rVV10, 25.1 in PBEsol and 23.8 in the LDA. Its own record lists a doubt.", "r²SCAN+rVV10": 10.9, "PBEsol": 11.3, "LDA": 11.1}], "agreement": {"margin": 0.4, "all methods": {"on_each_member's_sign": {"agree": 4, "disagree": 0}, "on_each_pair's_order": {"agree": 2, "disagree": 2, "too_close_to_tell": 2}}, "PBEsol against r²SCAN+rVV10": {"on_each_member's_sign": {"agree": 4, "disagree": 0}, "on_each_pair's_order": {"agree": 2, "disagree": 2, "too_close_to_tell": 2}, "mean_difference": -0.575, "mean_absolute_difference_as_percent_of_the_mean_size": 16.5, "mean_absolute_difference_in_changes_between_members_as_percent_of_their_mean_size": 229.2}, "LDA against r²SCAN+rVV10": {"on_each_member's_sign": {"agree": 4, "disagree": 0}, "on_each_pair's_order": {"agree": 4, "disagree": 0, "too_close_to_tell": 2}, "mean_difference": -0.325, "mean_absolute_difference_as_percent_of_the_mean_size": 4.7, "mean_absolute_difference_in_changes_between_members_as_percent_of_their_mean_size": 84.6}}}, {"quantity": "1000 over the mean static permittivity", "methods_and_checks": ["DFT in VASP at 0 K, in small ordered cells, from structures that the learned potential PET-MAD proposed. Each functional has its own relaxations. A ferroelectric cell's permittivity is that of one frozen domain. So a dopant or strain that makes it more polar can lower it here, and yet raise it at room temperature, by bringing the Curie point nearer. No such permittivity has a check against measurements. Of the checks against measurements that bear on such cells, r²SCAN+rVV10 passed 1 and missed 4, as the members' records say. It missed the check of changes with doping and alloying. A doped cell is one arrangement in one shape of cell, either of which can decide the sign of a change. Undoped rutile TiO₂ is much too soft here. Its permittivity in r²SCAN+rVV10 is about 270 along a and 440 along c, against a measured 90 and 167 at room temperature, and 115 and 251 at 4 K (Samara and Peercy). So it probably turns polar too readily with strain or dopants. In PBEsol even the stress-free crystal distorts, by its vibration at (½, ½, ¼), which the real one doesn't."], "members": [{"member": "IrO₂", "note": "By formal charges, its ions' shifts give a polarisation in µC/cm² of 9 in r²SCAN+rVV10, 9.9 in PBEsol and 8.7 in the LDA. Its own record lists a doubt.", "r²SCAN+rVV10": 11.2, "PBEsol": 9.4, "LDA": 10.8}, {"member": "MoO₂", "note": "By formal charges, its ions' shifts give a polarisation in µC/cm² of 8.7 in r²SCAN+rVV10, 17.7 in PBEsol and 14.4 in the LDA. Its own record lists a doubt.", "r²SCAN+rVV10": 6.4, "PBEsol": 8.7, "LDA": 3.5}, {"member": "RuO₂", "note": "By formal charges, its ions' shifts give a polarisation in µC/cm² of 9 in r²SCAN+rVV10, 9.8 in PBEsol and 8.5 in the LDA. Its own record lists a doubt.", "r²SCAN+rVV10": 11.7, "PBEsol": 10.0, "LDA": 11.6}, {"member": "SnO₂", "note": "By formal charges, its ions' shifts give a polarisation in µC/cm² of 22.6 in r²SCAN+rVV10, 25.1 in PBEsol and 23.8 in the LDA. Its own record lists a doubt.", "r²SCAN+rVV10": 12.9, "PBEsol": 14.6, "LDA": 13.9}], "agreement": {"margin": 0.4, "all methods": {"on_each_member's_sign": {"agree": 4, "disagree": 0}, "on_each_pair's_order": {"agree": 6, "disagree": 0}}, "PBEsol against r²SCAN+rVV10": {"on_each_member's_sign": {"agree": 4, "disagree": 0}, "on_each_pair's_order": {"agree": 6, "disagree": 0}, "mean_difference": 0.125, "mean_absolute_difference_as_percent_of_the_mean_size": 17.8, "mean_absolute_difference_in_changes_between_members_as_percent_of_their_mean_size": 78.5}, "LDA against r²SCAN+rVV10": {"on_each_member's_sign": {"agree": 4, "disagree": 0}, "on_each_pair's_order": {"agree": 6, "disagree": 0}, "mean_difference": -0.6, "mean_absolute_difference_as_percent_of_the_mean_size": 10.4, "mean_absolute_difference_in_changes_between_members_as_percent_of_their_mean_size": 60.0}}}, {"quantity": "the permittivity between fields of ±1 MV/cm normal to the film", "methods_and_checks": ["DFT in VASP at 0 K, in small ordered cells, from structures that the learned potential PET-MAD proposed. Each functional has its own relaxations. Of the checks against measurements that bear on such cells, r²SCAN+rVV10 passed none and missed 1, as the members' records say. A doped cell is one arrangement in one shape of cell, either of which can decide the sign of a change."], "members": [{"member": "IrO₂", "note": "Its own record lists a doubt.", "r²SCAN+rVV10": 94.1, "PBEsol": 115.0, "LDA": 96.1}, {"member": "MoO₂", "note": "Its own record lists a doubt.", "r²SCAN+rVV10": 109.0, "PBEsol": 96.5, "LDA": 122.0}, {"member": "RuO₂", "note": "Its own record lists a doubt.", "r²SCAN+rVV10": 92.9, "PBEsol": 113.0, "LDA": 92.9}, {"member": "SnO₂", "note": "Its own record lists a doubt.", "r²SCAN+rVV10": 94.2, "PBEsol": 89.1, "LDA": 92.6}], "agreement": {"margin": 2.9, "all methods": {"on_each_member's_sign": {"agree": 4, "disagree": 0}, "on_each_pair's_order": {"agree": 1, "disagree": 2, "too_close_to_tell": 3}}, "PBEsol against r²SCAN+rVV10": {"on_each_member's_sign": {"agree": 4, "disagree": 0}, "on_each_pair's_order": {"agree": 1, "disagree": 2, "too_close_to_tell": 3}, "mean_difference": 5.85, "mean_absolute_difference_as_percent_of_the_mean_size": 15.0, "mean_absolute_difference_in_changes_between_members_as_percent_of_their_mean_size": 259.1}, "LDA against r²SCAN+rVV10": {"on_each_member's_sign": {"agree": 4, "disagree": 0}, "on_each_pair's_order": {"agree": 3, "disagree": 0, "too_close_to_tell": 3}, "mean_difference": 3.35, "mean_absolute_difference_as_percent_of_the_mean_size": 4.3, "mean_absolute_difference_in_changes_between_members_as_percent_of_their_mean_size": 94.6}}}, {"quantity": "the gap, in eV", "methods_and_checks": ["DFT in VASP at 0 K, in small ordered cells, from structures that the learned potential PET-MAD proposed. Each functional has its own relaxations, but for the hybrids and any G₀W₀, which are on the r²SCAN+rVV10 structures. Of the checks against measurements that bear on such cells, HSE06 passed 1 and missed none, as the members' records say. A doped cell is one arrangement in one shape of cell, either of which can decide the sign of a change."], "members": [{"member": "IrO₂", "note": "Its own record lists a doubt.", "r²SCAN+rVV10": 2.47, "PBEsol": 2.1, "LDA": 2.07, "HSE06": 3.68, "dielectric-dependent hybrid": 3.47}, {"member": "MoO₂", "note": "Its own record lists a doubt.", "r²SCAN+rVV10": 2.61, "PBEsol": 2.31, "LDA": 2.21, "HSE06": 3.81, "dielectric-dependent hybrid": 3.72}, {"member": "RuO₂", "note": "Its own record lists a doubt.", "r²SCAN+rVV10": 2.47, "PBEsol": 2.1, "LDA": 2.08, "HSE06": 3.68, "dielectric-dependent hybrid": 3.47}, {"member": "SnO₂", "note": "Its own record lists a doubt.", "r²SCAN+rVV10": 2.62, "PBEsol": 2.32, "LDA": 2.25, "HSE06": 3.83, "dielectric-dependent hybrid": 3.73}], "agreement": {"margin": 0.02, "all methods": {"on_each_member's_sign": {"agree": 4, "disagree": 0}, "on_each_pair's_order": {"agree": 4, "disagree": 0, "too_close_to_tell": 2}}, "PBEsol against r²SCAN+rVV10": {"on_each_member's_sign": {"agree": 4, "disagree": 0}, "on_each_pair's_order": {"agree": 4, "disagree": 0, "too_close_to_tell": 2}, "mean_difference": -0.335, "mean_absolute_difference_as_percent_of_the_mean_size": 13.2, "mean_absolute_difference_in_changes_between_members_as_percent_of_their_mean_size": 47.5}, "LDA against r²SCAN+rVV10": {"on_each_member's_sign": {"agree": 4, "disagree": 0}, "on_each_pair's_order": {"agree": 4, "disagree": 0, "too_close_to_tell": 2}, "mean_difference": -0.39, "mean_absolute_difference_as_percent_of_the_mean_size": 15.3, "mean_absolute_difference_in_changes_between_members_as_percent_of_their_mean_size": 16.9}, "HSE06 against r²SCAN+rVV10": {"on_each_member's_sign": {"agree": 4, "disagree": 0}, "on_each_pair's_order": {"agree": 4, "disagree": 0, "too_close_to_tell": 2}, "mean_difference": 1.21, "mean_absolute_difference_as_percent_of_the_mean_size": 47.5, "mean_absolute_difference_in_changes_between_members_as_percent_of_their_mean_size": 5.1}, "dielectric-dependent hybrid against r²SCAN+rVV10": {"on_each_member's_sign": {"agree": 4, "disagree": 0}, "on_each_pair's_order": {"agree": 4, "disagree": 0, "too_close_to_tell": 2}, "mean_difference": 1.06, "mean_absolute_difference_as_percent_of_the_mean_size": 41.5, "mean_absolute_difference_in_changes_between_members_as_percent_of_their_mean_size": 74.6}}}]}